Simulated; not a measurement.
{"formula": "Bi2Te3", "space_group": "R-3m", "property": "relaxed structure and ground state", "method": {"name": "revPBE+D3", "program": "dft", "in_general": "The crystal is relaxed with density functional theory in a plane-wave PAW code, using revPBE+D3, with spin. That is revPBE, a GGA functional, with the D3(BJ) correction for dispersion forces. DFT starts from a learned potential's guess (PET-MAD or PET-OMat) where that lies near the starting structure, and from the starting structure too where the guess goes far. A few collinear magnetic orders are tried wherever a moment survives, and the relaxation keeps the starting symmetry unless such an order lowers it. All this is at 0 K, for perfectly ordered crystals, without zero-point energy, spin–orbit coupling or a Hubbard U.", "caveats": ["Spin–orbit coupling, which is left out, may narrow or close this gap. In our tests on 266 insulators with bismuth, pooled over methods from PBE and r²SCAN to hybrids and G₀W₀, it took 0.45 eV off the gap in the median, and up to 1.7."]}, "structure": {"cell": {"a": 4.352, "c": 30.057}, "sites": [["Bi", "6c", 0, 0, 0.4004], ["Te", "3a", 0, 0, 0], ["Te", "6c", 0, 0, 0.2084]], "relaxed_in": "revPBE+D3", "starting_structure": "a measured one from the Crystallography Open Database", "before_relaxation": {"space_group": "R-3m", "cell": {"a": 4.395, "c": 30.44}, "sites": [["Bi", "6c", 0, 0, 0.4005], ["Te", "3a", 0, 0, 0], ["Te", "6c", 0, 0, 0.2097]]}}, "values": {"volume_Å3_per_atom": 32.87, "density_g_per_cm3": 8.09, "formation_energy_eV_per_atom": -0.232, "band_gap_eV": 0.28, "least_direct_gap_eV": 0.28, "magnetic_order": "none"}, "measured": ["Measured at an unlisted temperature: a = 4.395 Å and c = 30.440 Å (Feutelais et al., Materials Research Bulletin, 1993; COD 9012064). The relaxed volume is 3.2% smaller. In the measured cell, the relaxed fractional coordinates put every atom within 0.04 Å of its measured place."], "notes_on_the_results": {"notes": ["Relaxed Bi₂Te₃: space group R-3m, 5 atoms in the primitive cell, 32.87 Å³ per atom, 8.09 g/cm³", "Neighbours: Bi has 6 Te (3 at 3.05 and 3 at 3.22 Å) [BiTe₆ octahedron, angles 85 to 92°]. Te1 has 6 Bi at 3.22 Å. Te2 has 3 Bi at 3.05 Å.", "The strongest bonds, judged by their lengths, form layers, and the shortest contact between those is Te–Te at 3.55 Å.", "DFT ends in this structure both from the starting structure and from a learned potential's guess.", "Formation energy: −0.232 eV per atom, from rhombohedral Bi (space group R-3m) and trigonal Te (space group P3_121).", "Magnetism: no moments survive from a start with parallel spins.", "Band gap (revPBE+D3): 0.28 eV, direct, at Γ. Spin–orbit coupling, which is left out, may narrow or close this gap. In our tests on 266 insulators with bismuth, pooled over methods from PBE and r²SCAN to hybrids and G₀W₀, it took 0.45 eV off the gap in the median, and up to 1.7."]}, "run_times": {"this_calculation": ["revPBE+D3 single point, 4 runs (5 atoms): from 1 s (100 k-points, light settings) to 5 s (64 k-points, spin-polarised) on 4 vCPUs (Intel Xeon), summing to 12 s.", "revPBE+D3 relaxation, 5 runs (5 atoms): from 4 s (121 k-points, 2 steps) to 33 s (338 k-points, 6 steps) on 4 vCPUs (Intel Xeon), summing to 59 s.", "revPBE+D3 single point with band energies, 3 runs (5 atoms, 144 k-points): from 2 s (bands at 3 k-points) to 6 s (bands at 88 k-points) on 4 vCPUs (Intel Xeon), summing to 13 s.", "s-dftd3, D3 dispersion energies at several volumes (5 atoms): 1 s on 4 vCPUs (AMD EPYC).", "Together these used 5.7 vCPU-minutes."]}}